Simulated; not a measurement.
{"formula": "Ni2MnTi3(PO4)6", "space_group": "R3", "property": "Bader charges", "method": {"name": "r²SCAN+U (U = 2.4 eV on Ni, 1.7 eV on Mn and 1.4 eV on Ti), with Bader's analysis of the density", "program": "our DFT code", "known_error": "In our tests on over 100 crystals, our DFT code's and VASP's mean charges of an element differed by 0.01 e in the median, and by about 0.3 e at most, in perchlorates, where our DFT code's match a calculation with all the electrons."}, "notes": ["Sites are numbered by element in the order of the structure's list, and are given only where an element's atoms differ by 0.05 e or more.", "A Bader charge is not an oxidation state: in a salt it's usually smaller, and in an alloy it also counts how the atoms share the space.", "Our own script averages the atoms' charges, and gives any maximum of the density on a bond between two like atoms of a non-metal or metalloid to those atoms.", "The remaining notes are on the crystal's structure and ground state.", "In our tests on oxides, the gap in r²SCAN with a U missed measured ones by 0.5 eV on average, and was about as often too wide as too narrow.", "r²SCAN+U can choose the wrong magnetic order, or give one to a crystal that really has none."], "structure": {"cell": {"a": 8.594, "c": 20.383}, "sites": [["Ni", "3a", 0, 0, 0.0004], ["Ni", "3a", 0, 0, 0.4994], ["Mn", "3a", 0, 0, 0.1422], ["Ti", "3a", 0, 0, 0.3519], ["Ti", "3a", 0, 0, 0.6438], ["Ti", "3a", 0, 0, 0.8553], ["P", "9b", 0.0334, 0.365, 0.9129], ["P", "9b", 0.0413, 0.672, 0.4145], ["O", "9b", 0.0047, 0.1909, 0.306], ["O", "9b", 0.0011, 0.8092, 0.8098], ["O", "9b", 0.0171, 0.1787, 0.9246], ["O", "9b", 0.0173, 0.8381, 0.4234], ["O", "9b", 0.1193, 0.4499, 0.8498], ["O", "9b", 0.1622, 0.6932, 0.7336], ["O", "9b", 0.1679, 0.7038, 0.3566], ["O", "9b", 0.1618, 0.4946, 0.244]], "relaxed_in": "r²SCAN+U (U = 2.4 eV on Ni, 1.7 eV on Mn and 1.4 eV on Ti)", "starting_structure": "a calculated one from the Materials Project"}, "values": {"mean_charges_e": {"Ni": 1.47, "Mn": 1.63, "Ti": 2.48, "P": 3.9, "O": -1.47}, "charges_of_unlike_sites_e": {"O1": -1.42, "O2": -1.43, "O3": -1.48, "O4": -1.48, "O5": -1.54, "O6": -1.53, "O7": -1.44, "O8": -1.48}, "mean_basin_volumes_Å3": {"Ni": 10.3, "Mn": 9.5, "Ti": 6.8, "P": 2.8, "O": 15.1}}, "ground_state": {"method": "r²SCAN+U", "program": "our DFT code", "energy_above_hull_meV_per_atom": 36, "magnetic_order": "antiferromagnetic"}, "run_times": {"this_property": ["Our DFT code, r²SCAN+U single point with Bader charges (72 atoms, 49 k-points, spin-polarised): 2.2 min on 16 vCPUs (AMD EPYC)."]}}